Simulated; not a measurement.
{"formula": "Ca2CrVO7", "space_group": "Cm", "property": "Bader charges", "method": {"name": "r²SCAN+U (U = 1 eV on Cr and 1 eV on V), with Bader's analysis of the density", "program": "our DFT code", "known_error": "In our tests on over 100 crystals, our DFT code's and VASP's mean charges of an element differed by 0.01 e in the median, and by about 0.3 e at most, in perchlorates, where our DFT code's match a calculation with all the electrons."}, "notes": ["Sites are numbered by element in the order of the structure's list, and are given only where an element's atoms differ by 0.05 e or more.", "A Bader charge is not an oxidation state: in a salt it's usually smaller, and in an alloy it also counts how the atoms share the space.", "Our own script averages the atoms' charges, and gives any maximum of the density on a bond between two like atoms of a non-metal or metalloid to those atoms.", "The remaining notes are on the crystal's structure and ground state.", "r²SCAN+U can choose the wrong magnetic order, or give one to a crystal that really has none."], "caution": "The crystal's structure or ground state is in some doubt; see the notes after the results.", "structure": {"cell": {"a": 7.193, "b": 9.232, "c": 4.946, "beta": 101.7}, "sites": [["Ca", "4b", 0, 0.1969, 0], ["Cr", "2a", 0.2704, 0, 0.5884], ["V", "2a", 0.7221, 0, 0.4153], ["O", "2a", 0.1197, 0, 0.2867], ["O", "2a", 0.4969, 0, 0.5042], ["O", "2a", 0.8853, 0, 0.7145], ["O", "4b", 0.2418, 0.3495, 0.226], ["O", "4b", 0.2611, 0.1479, 0.7846]], "relaxed_in": "r²SCAN+U (U = 1 eV on Cr and 1 eV on V)", "starting_structure": "a calculated one from the Open Quantum Materials Database"}, "values": {"mean_charges_e": {"Ca": 1.65, "Cr": 2.15, "V": 2.3, "O": -1.11}, "charges_of_unlike_sites_e": {"O1": -1.05, "O2": -1.1, "O3": -1.13, "O4": -1.14, "O5": -1.09}, "mean_basin_volumes_Å3": {"Ca": 12.6, "Cr": 7.5, "V": 7.5, "O": 17.2}}, "ground_state": {"method": "r²SCAN+U", "program": "our DFT code", "energy_above_hull_meV_per_atom": 53, "magnetic_order": "ferromagnetic", "kind_of_order_is_decided_in_this_method": false}, "notes_on_the_results": {"notes": ["The remaining notes are on the crystal's structure and ground state.", "The magnetic order is undecided, since the lowest states are too close to rank with confidence.", "The gap depends on the order: in r²SCAN+U and on the same k-points, another state, with opposed spins and no net moment, has a gap that is 0.23 eV wider.", "In our tests on oxides of tetravalent or pentavalent Cr, so narrow a gap in r²SCAN with a U was typically a quarter of HSE06's. So it may be several times too narrow, though the only one that we could set against measurement was too wide."]}, "run_times": {"this_property": ["Our DFT code, r²SCAN+U single point with Bader charges (11 atoms, 256 k-points, spin-polarised): 31 s on 16 vCPUs (AMD EPYC)."]}}